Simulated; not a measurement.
{"formula": "Y2Ni2Ga7Ge", "space_group": "I4mm", "property": "plasma frequency and Fermi velocity", "method": {"name": "r²SCAN", "program": "The DFT code and BoltzTraP2 26.3.1", "known_error": "In our tests on 28 metals, its plasma frequencies missed the measured ones by 13% in the median and were mostly too high, most of all in the magnets Fe and FeSn, at 1.7 and 2.6 times the measured."}, "notes": ["BoltzTraP2 interpolated the bands from 641 irreducible k-points. The sums over the Fermi surface are at 300 K, without spin–orbit coupling. The plasma frequency is Drude's, unscreened. All electrons are taken to have one mean free path λ, which isn't calculated. Correlations that make electrons heavier are left out."], "values": {"plasma_frequency_eV": 4.52, "rms_fermi_velocity_1e5_m_per_s": 6.82, "resistivity_times_mean_free_path_1e-16_ohm_m2": 17.4, "lowest_plasma_frequency_eV": 2.16, "highest_plasma_frequency_eV": 5.32, "resistivity_times_mean_free_path_along_best_axis_1e-16_ohm_m2": 12.6, "resistivity_times_mean_free_path_along_worst_axis_1e-16_ohm_m2": 74.1}, "structure": {"cell": {"a": 4.165, "c": 23.908}, "sites": [["Y", "2a", 0, 0, 0], ["Y", "2a", 0, 0, 0.2977], ["Ni", "2a", 0, 0, 0.1426], ["Ni", "2a", 0, 0, 0.8623], ["Ga", "2a", 0, 0, 0.767], ["Ga", "4b", 0, 0.5, 0.0905], ["Ga", "4b", 0, 0.5, 0.1989], ["Ga", "4b", 0, 0.5, 0.4034], ["Ge", "2a", 0, 0, 0.4988]], "relaxed_in": "r²SCAN", "starting_structure": "a calculated one, made by putting other elements into a structure from the Materials Project or the Crystallography Open Database and relaxing it with the learned potential PET-OMat"}, "ground_state": {"method": "r²SCAN", "program": "dft", "energy_above_hull_meV_per_atom": 16, "magnetic_order": "none"}, "notes_on_the_results": {"notes": ["The plasma frequency is 5.32 eV in the ab plane and 2.16 along c, with a root mean square of 4.52. On their own k-mesh, these sums have 0.29 states per eV and atom at the Fermi level.", "The resistivity times λ is 12.6 × 10⁻¹⁶ Ω m² in the ab plane and 74.1 along c, with a harmonic mean of 17.4."]}, "run_times": {"this_property": ["r²SCAN single point with band energies (12 atoms, 256 k-points, bands at 51 k-points): 37 s on 4 vCPUs (AMD EPYC).", "r²SCAN single point with band energies, 6 runs (12 atoms, 256 k-points): from 14 s (bands at 106 k-points) to 62 s (bands at 641 k-points) on 16 vCPUs (AMD EPYC), summing to 3.2 min.", "BoltzTraP2, band interpolation and Boltzmann transport, 4 runs (12 atoms): from 5 s (5 bands, 51 irreducible k-points) to 8 s (6 bands, 641 irreducible k-points) on 4 vCPUs (AMD EPYC), summing to 24 s.", "Together these used 55 vCPU-minutes."]}}